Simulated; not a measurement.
{"formula": "Na3LiCrSbO6", "space_group": "C2", "property": "magnetic ordering temperature, exchange couplings and magnons", "method": {"name": "r²SCAN+U (U = 1 eV on Cr) fit to collinear orders' energies, with a classical Monte Carlo", "program": "The DFT code and UppASD 6.0.2", "known_error": "On oxides and fluorides with a U it was mostly too low, and came within a quarter of the measured ordering temperature for 7 of 9 in our first test but only 1 of 11 in a second, where it gave 0.1 to 2 times the measured one, and it was far too high for a ferromagnetic iodide."}, "notes": ["These values belong to the calculated collinear order, which may well not be the real one, and another order would have others.", "The couplings are from the energies of collinear orders, with the relaxed crystal held. 10 runs were made, in cells of up to 24 atoms. The k-meshes have 40 to 48 points.", "They are fitted to E = −Σ J e·e over pairs of unit vectors, so a positive J favours parallel spins. There are 5 couplings, out to 7.1 Å, which take in those of longer bonds. They have as many terms as there are energies, so nothing tests the fit.", "The model leaves out anisotropy, which can hold a collinear order against a small gain.", "The Curie–Weiss temperature is much rougher than an ordering temperature, and can have the wrong sign where couplings compete.", "A coupling's neighbours are the number of such pairs that an atom of its first site has, on average.", "With the same couplings, quantum spins S would have mean-field and Curie–Weiss temperatures (S + 1)/S times as large as these classical ones.", "With a U the couplings and magnons may still be too strong. Classical spins order too low, which can hide that in the temperature.", "The values leave out spin–orbit coupling.", "The remaining notes are on the crystal's structure and ground state.", "In our tests on oxides, the gap in r²SCAN with a U missed measured ones by 0.5 eV on average, and was about as often too wide as too narrow.", "r²SCAN+U can choose the wrong magnetic order, or give one to a crystal that really has none."], "caution": "Some of these results are doubtful; see the notes after them.", "values": {"neel_temperature_K": null, "mean_field_temperature_K": null, "curie_weiss_temperature_K": -19, "model_keeps_the_order": false, "magnon_bandwidth_meV": null, "mean_spins_with_what_they_induce_μB": {"Cr": 3.0}, "chief_couplings": [{"pair": "Cr–Cr", "distance_Å": 5.27, "neighbours": 2, "spins": "opposed", "J_meV": -0.87}, {"pair": "Cr–Cr", "distance_Å": 5.27, "neighbours": 4, "spins": "half opposed", "J_meV": -0.81}, {"pair": "Cr–Cr", "distance_Å": 5.61, "neighbours": 2, "spins": "parallel", "J_meV": 0.01}, {"pair": "Cr–Cr", "distance_Å": 6.39, "neighbours": 2, "spins": "opposed", "J_meV": -0.02}, {"pair": "Cr–Cr", "distance_Å": 7.07, "neighbours": 4, "spins": "half opposed", "J_meV": 0.0}]}, "structure": {"cell": {"a": 5.267, "b": 9.122, "c": 5.613, "beta": 108.19}, "sites": [["Na", "2a", 0, 0, 0], ["Na", "2a", 0, 0.3152, 0], ["Na", "2a", 0, 0.6654, 0], ["Li", "2b", 0, 0.1591, 0.5], ["Cr", "2b", 0, 0.8268, 0.5], ["Sb", "2b", 0, 0.4925, 0.5], ["O", "4c", 0.2123, 0.6581, 0.7031], ["O", "4c", 0.2443, 0.3385, 0.7043], ["O", "4c", 0.249, 0.982, 0.7045]], "relaxed_in": "r²SCAN+U (U = 1 eV on Cr)", "starting_structure": "a calculated one from the Open Quantum Materials Database"}, "ground_state": {"method": "r²SCAN+U", "program": "dft", "energy_above_hull_meV_per_atom": 0, "magnetic_order": "antiferromagnetic"}, "notes_on_the_results": {"notes": ["All of one atom's couplings add up to: Cr +1.79 meV. In such a sum each counts as positive where it favours this order. In the model, parallel spins lie 3.4 meV per spin above this order, with the structure held.", "Cooled in UppASD, the model ends in a spiral or canted state, 0.37 meV per spin below this order. That gain is 29.4% of the cooled state's energy. In that state the Cr–Cr pairs at 5.27 Å that are parallel in this order have a mean cosine of −0.50, and the Cr–Cr pairs at 5.27 Å that are opposed in this order have a mean cosine of −0.50.", "In a classical Monte Carlo (UppASD) the cooled state orders at 3.7 K, against 9.8 K in mean field. Since that state isn't the collinear order that was calculated, neither of its temperatures is given as a value. In one direction its order has next to no stiffness, since its layers or chains are hardly coupled or since couplings cancel, and a lone layer or chain of such spins never quite orders. So the Monte Carlo's figure is only an estimate: the temperature at which the order spreads across the finite sample that was simulated, or across one of its layers. Whether and where the real crystal orders would depend on its anisotropy and on quantum fluctuations, which are left out."]}, "run_times": {"this_property": ["r²SCAN+U single point, 6 runs (24 atoms, spin-polarised): from 6 s to 29 s (both of those: 40 k-points) on 16 vCPUs, summing to 82 s.", "r²SCAN+U single point, 4 runs (24 atoms, 40 k-points, spin-polarised): 43 to 64 s each on 4 vCPUs (Intel Xeon), summing to 3.5 min.", "UppASD, classical Heisenberg Monte Carlo temperature scan with the model's ground state (2 spins and 14 couplings per cell, supercells of some thousands of spins): 39 s on 16 vCPUs (AMD EPYC).", "Together these used 46 vCPU-minutes."]}}